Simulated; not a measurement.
{"material": "amorphous Si₁₈Sb₅Te₅₁.₆Se₂₅.₄", "family": "chalcogenide glasses", "design": {"Ge": 0, "As": 0, "Sb": 5, "Si": 18, "Ga": 0, "chalcogens": {"Te": 67, "Se": 33}}, "nominal_atomic_percent": {"Si": 18, "Sb": 5, "Te": 51.59, "Se": 25.41}, "method": "A learned potential (a NEP fitted to r²SCAN-D3) cooled 16 melts of about 400 atoms from 1400 K at 0.5 K/ps in LAMMPS. The melts were cooled under 0.1 GPa, which was then released. The densities and neighbours are the potential's, at 300 K, over the 16 that stayed amorphous. The mean coordination counts an atom's neighbours, which lie within 1.18 times the sum of the covalent radii. The neighbours are counted in the same way. The rest are means over small cells, which the potential quenched faster. r²SCAN-D3 in the DFT code relaxed the atoms without spin, in a cell whose volume the potential had set, and HSE06 was run on the result. A gap lies between a cell's highest filled and lowest empty levels at Γ. The gap without tail states leaves about four orbitals per hundred atoms out of each band. The formation energy is from the elements' crystals, with no correction. The quench is many orders of magnitude faster than any real melt's, and the glass has no hydrogen or pores, so a deposited film may be denser or lighter. This composition may crystallise or unmix when it is really melted. In tests r²SCAN-D3 lowered the potential's resting cells by 20 to 75 meV/atom, so the potential's structures are approximate. No glass with Sb and without Ge was compared with measurements. In such selenides this potential has given Sb four Se at 2.72 Å, where measured Ge–Ga–Sb–Se glasses have three at 2.58 Å, so this network may be its artefact.", "check_against_measurements": {"summary": "This method's density was compared with 44 bulk chalcogenide glasses. It was 5% low on average and 12% low at worst, and a change between any two was off by 4.4% (root mean square). Between like glasses of one series it did no better than keeping the volume of an atom constant. The error follows the composition, for a reason that is unchecked. Ge–As–Se glasses with at most 25% Ge and at least 60% Se were 6 to 10% too light and GeS₂ 12%, while selenides with 33 to 40% Ge were within 2%, glasses with Ga within about 3%, and tellurides 0 to 5% too light. The number density is the same quantity over the known mean mass, so it has the same errors. No deposited film was compared, and nor was any gap, formation energy or coordination number.", "properties": {"density": {"bar": "met", "least_change_taken_as_resolved": "13%"}, "number density": {"bar": "met", "least_change_taken_as_resolved": "13%"}}}, "density_g_per_cm3": {"mean": 4.553, "standard_error": 0.01}, "atoms_per_nm3": {"mean": 28.256, "standard_error": 0.061}, "mean_coordination": {"mean": 2.512, "standard_error": 0.007}, "formation_energy_ev_per_atom": {"mean": -0.095, "standard_error": 0.005}, "r2scan_gap_ev": {"mean": 0.642, "standard_error": 0.105}, "r2scan_gap_without_tail_states_ev": {"mean": 1.306, "standard_error": 0.022}, "hse06_gap_ev": {"mean": 0.97, "standard_error": 0.138}, "hse06_gap_without_tail_states_ev": {"mean": 1.726, "standard_error": 0.029}, "each_glass_density_g_per_cm3": [4.552, 4.574, 4.482, 4.521, 4.587, 4.522, 4.577, 4.597, 4.536, 4.5, 4.61, 4.576, 4.566, 4.51, 4.602, 4.541], "neighbours": {"Sb": {"Sb": {"number": 0.006, "distance_angstrom": 3.051}, "Si": {"number": 0.006, "distance_angstrom": 2.607}, "Se": {"number": 0.828, "distance_angstrom": 2.652}, "Te": {"number": 2.506, "distance_angstrom": 2.912}}, "Si": {"Sb": {"number": 0.002, "distance_angstrom": 2.607}, "Si": {"number": 0.054, "distance_angstrom": 2.353}, "Se": {"number": 2.5, "distance_angstrom": 2.297}, "Te": {"number": 1.444, "distance_angstrom": 2.534}}, "Se": {"Sb": {"number": 0.163, "distance_angstrom": 2.652}, "Si": {"number": 1.77, "distance_angstrom": 2.297}, "Se": {"number": 0.001, "distance_angstrom": 2.427}, "Te": {"number": 0.066, "distance_angstrom": 2.624}}, "Te": {"Sb": {"number": 0.243, "distance_angstrom": 2.912}, "Si": {"number": 0.504, "distance_angstrom": 2.534}, "Se": {"number": 0.033, "distance_angstrom": 2.624}, "Te": {"number": 1.385, "distance_angstrom": 2.849}}}, "small_cells": {"asked": 6, "relaxed": 6, "with_hse06": 6, "whose_relaxation_ended_early": 0, "with_crystalline_order": 0}, "run_times": ["a learned potential's quench at 0.5 K/ps in LAMMPS, 4 melts to a run, 4 runs (399 to 401 atoms): 5,230 to 6,349 s each on 4 vCPUs (AMD EPYC).", "a learned potential's quench of 6 small cells in LAMMPS (79 atoms): 232 s on 4 vCPUs (AMD EPYC).", "r²SCAN-D3 relaxation, 6 runs (79 to 82 atoms): 244 to 588 s each on 16 vCPUs (AMD EPYC).", "r²SCAN-D3 single point, 6 runs (79 to 82 atoms): 10 to 18 s each on 16 vCPUs (AMD EPYC).", "HSE06 single point, 6 runs (79 to 82 atoms): 28 to 52 s each on 16 vCPUs (AMD EPYC)."]}